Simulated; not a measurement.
{"formula": "BaCaPdAg", "space_group": "R3m", "property": "Bader charges", "method": {"name": "r²SCAN, with Bader's analysis of the density", "program": "our DFT code", "known_error": "In our tests on over 100 crystals, our DFT code's and VASP's mean charges of an element differed by 0.01 e in the median, and by about 0.3 e at most, in perchlorates, where our DFT code's match a calculation with all the electrons."}, "notes": ["A Bader charge is not an oxidation state: in a salt it's usually smaller, and in an alloy it also counts how the atoms share the space.", "Our own script averages the atoms' charges, and gives any maximum of the density on a bond between two like atoms of a non-metal or metalloid to those atoms.", "Electrons between the atoms, as in an electride, count as an atom's unless the density has a maximum there."], "structure": {"cell": {"a": 5.009, "c": 16.578}, "sites": [["Ba", "3a", 0, 0, 0], ["Ca", "3a", 0, 0, 0.492], ["Pd", "3a", 0, 0, 0.8007], ["Ag", "3a", 0, 0, 0.2093]], "relaxed_in": "r²SCAN", "starting_structure": "a calculated one from the Alexandria database"}, "values": {"mean_charges_e": {"Ba": 1.18, "Ca": 1.29, "Pd": -1.44, "Ag": -1.02}, "mean_basin_volumes_Å3": {"Ba": 31.5, "Ca": 16.3, "Pd": 36.8, "Ag": 35.6}}, "ground_state": {"method": "r²SCAN", "program": "our DFT code", "energy_above_hull_meV_per_atom": 79, "magnetic_order": "none"}, "run_times": {"this_property": ["Our DFT code, r²SCAN single point with Bader charges (4 atoms, 1,936 k-points): 37 s on 4 vCPUs (AMD EPYC)."]}}